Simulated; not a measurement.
{"formula": "C13H20Cl2N2Ru", "space_group": "Cc", "property": "Bader charges", "method": {"name": "r²SCAN+rVV10, with Bader's analysis of the density", "program": "our DFT code", "known_error": "In our tests on over 100 crystals, our DFT code's and VASP's mean charges of an element differed by 0.01 e in the median, and by about 0.3 e at most, in perchlorates, where our DFT code's match a calculation with all the electrons."}, "notes": ["Sites are numbered by element in the order of the structure's list, and are given only where an element's atoms differ by 0.05 e or more.", "A Bader charge is not an oxidation state: in a salt it's usually smaller, and in an alloy it also counts how the atoms share the space.", "Our own script averages the atoms' charges, and gives any maximum of the density on a bond between two like atoms of a non-metal or metalloid to those atoms.", "The remaining notes are on the crystal's structure and ground state.", "In a crystal of molecules, the gap in r²SCAN+rVV10 was typically 35 to 45% narrower than by G₀W₀ in our tests."], "structure": {"cell": {"a": 11.863, "b": 10.876, "c": 11.099, "beta": 93.6}, "sites": [["N", "4a", -0.0032, 0.0866, -0.0082], ["N", "4a", 0.0164, 0.1036, 0.5543], ["H", "4a", 0.0743, 0.1774, 0.1486], ["H", "4a", 0.0988, 0.0621, 0.7269], ["H", "4a", 0.1123, 0.3977, 0.1582], ["H", "4a", 0.118, 0.3335, 0.0119], ["H", "4a", 0.106, 0.4621, 0.4161], ["H", "4a", 0.2048, 0.4707, 0.7545], ["H", "4a", 0.19, 0.2522, 0.431], ["H", "4a", 0.2122, 0.0103, 0.9442], ["H", "4a", 0.2365, 0.1963, 0.583], ["H", "4a", 0.2414, 0.1538, 0.8772], ["H", "4a", 0.2878, 0.3368, 0.7397], ["H", "4a", 0.3273, 0.4759, 0.6715], ["H", "4a", 0.2948, 0.2987, 0.0292], ["H", "4a", 0.3327, 0.0274, 0.86], ["H", "4a", 0.34, 0.2458, 0.1824], ["H", "4a", 0.4286, 0.0365, 0.2005], ["H", "4a", 0.4203, 0.1695, 0.6043], ["H", "4a", 0.4248, 0.1038, 0.4585], ["H", "4a", 0.4398, 0.4357, 0.879], ["H", "4a", 0.4838, 0.3424, 0.4327], ["Ru", "4a", 0.0159, 0.3032, 0.5575], ["C", "4a", 0.0505, 0.0923, 0.1047], ["C", "4a", 0.0619, 0.0265, 0.643], ["C", "4a", 0.0827, 0.4082, 0.0637], ["C", "4a", 0.1169, 0.4696, 0.5137], ["C", "4a", 0.1918, 0.3869, 0.5764], ["C", "4a", 0.1952, 0.2675, 0.5278], ["C", "4a", 0.255, 0.4188, 0.6933], ["C", "4a", 0.2797, 0.0738, 0.9224], ["C", "4a", 0.3367, 0.2292, 0.0859], ["C", "4a", 0.3418, 0.1089, 0.0391], ["C", "4a", 0.4178, 0.0283, 0.1029], ["C", "4a", 0.4541, 0.0933, 0.5531], ["C", "4a", 0.478, 0.4676, 0.9638], ["Cl", "4a", 0.0417, 0.2851, 0.7762], ["Cl", "4a", 0.4894, 0.2107, 0.8413]], "relaxed_in": "r²SCAN+rVV10", "starting_structure": "a measured one from the Crystallography Open Database"}, "values": {"mean_charges_e": {"N": -1.31, "H": 0.08, "Ru": 1.03, "C": 0.09, "Cl": -0.62}, "charges_of_unlike_sites_e": {"N1": -1.35, "N2": -1.27, "H1": 0.14, "H2": 0.12, "H3": 0.02, "H4": 0.01, "H5": 0.09, "H6": 0.04, "H7": 0.08, "H8": 0.03, "H9": 0.05, "H10": 0.04, "H11": 0.05, "H12": 0.03, "H13": 0.04, "H14": 0.04, "H15": 0.08, "H16": 0.09, "H17": 0.02, "H18": 0.02, "H19": 0.16, "H20": 0.49, "C1": 0.38, "C2": 0.41, "C3": 0.03, "C4": -0.13, "C5": -0.06, "C6": -0.17, "C7": -0.02, "C8": -0.01, "C9": -0.17, "C10": -0.05, "C11": -0.13, "C12": 0.02, "C13": 1.06}, "mean_basin_volumes_Å3": {"N": 13.0, "H": 6.1, "Ru": 12.6, "C": 9.6, "Cl": 28.5}}, "ground_state": {"method": "r²SCAN+rVV10", "program": "our DFT code", "energy_above_hull_meV_per_atom": 188, "magnetic_order": "none"}, "notes_on_the_results": {"notes": ["The basins leave out 4% of the cell, where the density is under 0.001 electrons per bohr³.", "The remaining notes are on the crystal's structure and ground state.", "Its volume ends 6% smaller than in the measured structure from which it began. The calculation leaves out thermal and zero-point expansion."]}, "run_times": {"this_property": ["Our DFT code, r²SCAN+rVV10 single point with Bader charges (76 atoms, 72 k-points): 57 s on 16 vCPUs (Intel Xeon)."]}}